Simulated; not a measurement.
{"formula": "Ca2CeHfAs4", "space_group": "P2/m", "property": "orbital make-up of the electronic states", "method": {"name": "r²SCAN, with Löwdin's projections of the states", "program": "our DFT code", "known_error": "In our tests on 61 crystals, our DFT code and VASP agreed within 0.05 eV on a centre and 1 point on a share nine times in ten, but another choice of orbitals often changes a share by 10 to 60% of itself, and typically moves a centre by 0.1 eV, or by 0.3 for an early metal's d and 0.7 for a metal's p."}, "notes": ["Our DFT code projects the states on free atoms' orbitals, made orthogonal by Löwdin's method, and our own script averages over energy, so counts and shares are approximate.", "A shell's centre is the mean energy of the middle 80% of its filled states, over all its element's atoms, and its marks are the means around their 10% and 90% points. Its count includes its share of the bonds, so a formally empty shell has one too.", "Energies are from the valence-band top, and states are counted down to −12 eV, or −17 for Ce 5d, Hf 5d, As 4s and As 4p. A shell may have gaps between its marks, so its centre is a mean and needn't be a level. Weight in a distant band can pull a mark far out, and the centre too.", "The shares of the highest filled and the lowest empty state are means over any states that are degenerate with them. Those within 0.3 eV can differ, since a flatter band nearby can outweigh that state.", "The rest of the states lies in shells that aren't named, such as most elements' outer s, or in no orbital, as between the atoms. Most metals' empty p shells aren't projected on, so their neighbours' counts and shares take in part of that weight.", "The empty d shell of Ca is projected on for the shares, and not for the counts.", "The d shells of Ca and Ce are wide enough to take in part of the neighbours' states, so their weight in the filled states can be too high.", "These states are calculated without spin–orbit coupling, which would split Ce 4f and Hf 5d.", "The remaining notes are on the crystal's structure and ground state.", "r²SCAN leaves the 4f electron of trivalent Ce at the Fermi level, which can make an insulator a metal. A partly filled 4f shell has several states in r²SCAN, and a calculation can end in one that is up to 0.1 eV per atom above the lowest."], "caution": "The crystal's structure or ground state is in some doubt; see the notes after the results.", "values": {"filled_shells": {"Ce 5d": {"electrons_per_atom": 2.3, "centre_eV": null, "lower_mark_eV": null, "upper_mark_eV": -1.1}, "Ce 4f": {"electrons_per_atom": 1.0, "centre_eV": -0.79, "lower_mark_eV": -2.0, "upper_mark_eV": -0.3}, "Hf 5d": {"electrons_per_atom": 2.7, "centre_eV": null, "lower_mark_eV": null, "upper_mark_eV": -1.3}, "As 4s": {"electrons_per_atom": 1.6, "centre_eV": -9.98, "lower_mark_eV": -10.6, "upper_mark_eV": -8.8}, "As 4p": {"electrons_per_atom": 4.2, "centre_eV": -1.91, "lower_mark_eV": -3.4, "upper_mark_eV": -0.7}}, "shares_within_0.3_eV_of_the_valence_band_top_percent": {"As 4p": 54, "Ce 4f": 35, "Ca 3d": 4, "Hf 5d": 2, "Ce 5d": 2, "the rest": 1}, "shares_within_0.3_eV_of_the_conduction_band_bottom_percent": {"Ce 4f": 89, "Hf 5d": 4, "Ca 3d": 3, "Ce 5d": 2, "As 4p": 1, "the rest": 1}, "shares_of_the_highest_filled_state_percent": {"Ce 4f": 54, "As 4p": 45, "the rest": 1}, "shares_of_the_lowest_empty_state_percent": {"Hf 5d": 40, "Ca 3d": 31, "Ce 5d": 21, "As 4p": 4, "the rest": 4}}, "structure": {"cell": {"a": 7.088, "b": 4.094, "c": 7.191, "beta": 109.01}, "sites": [["Ca", "1a", 0, 0, 0], ["Ca", "1e", 0.5, 0.5, 0], ["Ce", "1f", 0, 0.5, 0.5], ["Hf", "1g", 0.5, 0, 0.5], ["As", "2m", 0.2574, 0, 0.7309], ["As", "2n", 0.2699, 0.5, 0.2747]], "relaxed_in": "r²SCAN", "starting_structure": "a calculated one from the Alexandria database"}, "ground_state": {"method": "r²SCAN", "program": "our DFT code", "energy_above_hull_meV_per_atom": 18, "magnetic_order": "none"}, "notes_on_the_results": {"notes": ["Part of Ce 5d lies far down, among the s bands, which pull its lower mark down to −9.8 eV, and can pull its centre too, which comes out at −2.92 eV, so neither is given as a value.", "Part of Hf 5d lies far down, among the s bands, which pull its lower mark down to −8.2 eV, and can pull its centre too, which comes out at −2.62 eV, so neither is given as a value.", "The remaining notes are on the crystal's structure and ground state.", "In r²SCAN, a gap as narrow as this crystal's is often half the real one, or less.", "Its Ce comes out tetravalent, with no moment, which is doubtful in a compound without N, O, F or Cl: in our tests Ce was trivalent in all 30 such compounds that had a gap and a measured structure, though most of their formulas ask for that. So the real crystal, if it exists, may have moments on Ce, and then a narrower gap or none, whatever the method's usual error."]}, "run_times": {"this_property": ["Our DFT code, r²SCAN single point with density of states, 2 runs (8 atoms, 175 k-points, 1,008-point k-mesh for the density of states): 15 to 16 s each on 16 vCPUs (AMD EPYC).", "Of these, the runs added for the analysis of the shells (methods run: r²SCAN) used 4.3 vCPU-minutes.", "Of these, the runs added for the analysis of the band edges (methods run: r²SCAN) used 4.0 vCPU-minutes.", "A calculation may also rest on runs that weren't added for it."]}}